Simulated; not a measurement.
{"formula": "Co3NiPt12", "space_group": "P4/mmm", "property": "magnetic ground state among collinear orders", "method": {"name": "r²SCAN", "program": "dft", "known_error": "On metals of V to Ni other than oxides and halides in our tests, it told rightly whether a magnet has a net moment or is an antiferromagnet in 82 of 96, made strong magnets' net moments 14% too large on average, and gave moments to 13 of 22 that have no magnetic order. Its competing phases and elements may have used any of our builds. Put on one zero, their energies agreed within 0.13 meV per atom in nine of ten, but about one magnetic run in fifty ended in another state."}, "notes": ["The moments are spins alone, and a site's is that within a sphere whose radius is about 0.4 of its atom's shortest bond.", "A label such as Co1 counts that element's sites, in the structure's order.", "The values with spin–orbit coupling rest on a further run, with no atom moved and the spins started along c. All the others leave it out.", "Moments that are too large can reverse the polarisation's sign, as they do in iron.", "r²SCAN puts the magnetic metals Cr, Fe and Co too low in energy beside many of their compounds, so one that has been made can seem unstable, most of all where that element is among its competing phases.", "In our tests r²SCAN made most magnetic metals' net moments too large, a few by over half. A weak moment can be several times too large, and even a large one may not be real."], "caution": "Some of these results are doubtful; see the notes after them.", "structure": {"cell": {"a": 3.865, "c": 15.465}, "sites": [["Co", "1a", 0, 0, 0], ["Co", "2g", 0, 0, 0.2517], ["Ni", "1b", 0, 0, 0.5], ["Pt", "1c", 0.5, 0.5, 0], ["Pt", "1d", 0.5, 0.5, 0.5], ["Pt", "2h", 0.5, 0.5, 0.2503], ["Pt", "4i", 0, 0.5, 0.1254], ["Pt", "4i", 0, 0.5, 0.3753]], "relaxed_in": "r²SCAN", "starting_structure": "a calculated one from the Alexandria database"}, "values": {"magnetic_order": "ferromagnetic", "kind_of_order_is_decided_in_this_method": true, "net_moment_μB_per_formula_unit": 10.82, "magnetisation_T": 0.55, "site_moments_μB": {"Co1": 2.3, "Co2": 2.29, "Ni": 0.96, "Pt1": 0.3, "Pt2": 0.28, "Pt3": 0.29, "Pt4": 0.3, "Pt5": 0.28}, "spin_polarisation_at_fermi_level_percent": -15, "with_spin_orbit": {"sizes_of_spin_moments_μB": {"Co": 2.28, "Ni": 0.91, "Pt": 0.25}, "net_spin_moment_μB_per_formula_unit": 10.38}, "without_it_on_the_same_k_points": {"sizes_of_spin_moments_μB": {"Co": 2.3, "Ni": 0.96, "Pt": 0.26}, "net_spin_moment_μB_per_formula_unit": 10.54}, "list_of_orders": [{"order": "parallel spins", "energy_meV_per_magnetic_atom": 0}, {"order": "spins opposed in none of the Co2–Ni pairs at 3.85 Å, none of the Co1–Co1 pairs at 3.86 Å and all of the Co1–Co2 pairs at 3.90 Å", "energy_meV_per_magnetic_atom": 21}, {"order": "spins opposed in none of the Co2–Ni pairs at 3.85 Å, half of the Co1–Co1 pairs at 3.86 Å and none of the Co1–Co2 pairs at 3.90 Å", "energy_meV_per_magnetic_atom": 22}, {"order": "Co opposed to Ni (spins opposed in all of the Co2–Ni pairs at 3.85 Å, none of the Co1–Co1 pairs at 3.86 Å and none of the Co1–Co2 pairs at 3.90 Å)", "energy_meV_per_magnetic_atom": 26}]}, "ground_state": {"method": "r²SCAN", "program": "dft", "energy_above_hull_meV_per_atom": 3}, "notes_on_the_results": {"notes": ["By their coarse meshes of k-points, the list's energies can be several meV off.", "The polarisation is averaged over about 0.1 eV, and is negative since it favours the minority spin.", "This is the lowest state found from 15 collinear starts. The list's distances and energies, per Co or Ni atom, are from rougher runs with fewer k-points, on the structure relaxed from parallel spins. With the two compared states relaxed and with the full k-points, the best other state (spins opposed in none of the Co2–Ni pairs at 3.85 Å, half of Co1–Co1 at 3.86 Å and none of Co1–Co2 at 3.90 Å) lies 12.1 meV per Co or Ni atom higher. The list leaves out further states, from +26 up."]}}